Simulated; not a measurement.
{"material": "amorphous SiO₂/largely crystalline HfO₂ with an oxide layer of Tb, at 10.9×10¹⁴ cations/cm²", "family": "thinner and thicker dipole layers between amorphous silica and largely crystalline hafnia", "design": {"dopant": "Tb", "codopant": null, "share": 50, "cations": 12}, "added_cations_1e14_per_cm2": {"Tb": 10.88}, "method": "Learned potentials made this structure. NEP89 quenched the two films, and PET-MAD relaxed them, and then, with every mass set to 25 u, melted the middle of the stack at 5000 K, held it at 3200 K for 4.5 ps, cooled it to 1400 K in 9 ps and then to 100 K, and relaxed it. r²SCAN in our DFT code at 500 eV (PAW, Γ point, dipole correction) then relaxed it for up to 12 steps, towards 0.12 eV/Å. Atoms tagged 0 stayed where the potentials put them, and those tagged 2 moved as one body. The undoped stacks' and crystalline oxides' values were calculated beforehand in our DFT code, with the same PAW files. A threshold shift is the vacuum step of a blank, which is the same stack with a layer of HfO₂, less this stack's. The learned potential is poor for open 4f shells, so it melted Y in place of Tb, and only the DFT relaxation tells the two apart. There Tb is trivalent, with its 4f electrons held in the core, so their levels are left out of the gap. The blank's layer has as many cations as this one. What HSE06 adds to the blank is taken from a blank with eight. No cell was tested for whether bonds still join the silica to the hafnia.", "check_against_measurements": "At this dose the method failed its check. With La, Al and Y, mean shifts from the blank were 0.37 V off, where predicting no shift gives 0.29, though the three came out in the measured order. From the stack with no layer, which wasn't the check's zero, they were 0.20 V off. The measured values were interpolated or scaled from other doses, and the other elements and quantities are unchecked at this one. No measured shift was compared for Tb.", "limits": "There is no silicon channel, gate metal or fixed charge, and the layer was put at the interface by hand. The potentials have no explicit long-range electrostatics. PET-MAD's energies favour large dipoles more than r²SCAN's do, so it probably exaggerates differences between layers. The slab's free faces can set its gap. The melt's height is fixed by an assumed volume for each oxide, which the added thickness mostly repeats.", "note": "This is one small glass. Its step scatters from glass to glass by 0.6 to 1.2 V, depending on the layer, so only the mean of many is a prediction. A state's shares are as our DFT code divides it among the atoms, and another division would give other shares.", "caution": "Some of these results are doubtful; see the notes after them.", "zero_of_the_shifts": "The blank only adds HfO₂ to HfO₂, which should shift nothing, yet its vacuum step lies 0.41 ± 0.05 V from that of the stack with no layer, for an unknown cause. So the zero of these shifts is unsure by about that much, and those from the blank were mostly more negative than the measured ones.", "threshold_shift_of_all_cells_V": {"mean": -0.633, "standard_error": 0.089, "cells": 128, "mean_from_the_stack_with_no_layer": -0.223}, "r2SCAN": {"vacuum_step_hafnia_less_silica_eV": -1.05, "slab_gap_eV": 4.32, "highest_filled_state_shares": {"O": 0.93, "Si": 0.0, "Hf": 0.03, "Tb": 0.04}, "lowest_empty_state_shares": {"O": 0.45, "Si": 0.0, "Hf": 0.53, "Tb": 0.02}, "threshold_shift_V": -0.881, "largest_force_left_eV_per_angstrom": 0.473, "dopants": {"Tb": {"effective_coordination_number": 5.43, "oxygen_bond_angstrom": 2.273, "share_of_its_oxygens_on_Si": 0.37, "share_of_its_oxygens_on_Hf": 0.63}}, "Si_O_Si_bridges": 41, "oxygens_on_one_Si": 14, "O_O_bonds": 0}, "structure_from_the_learned_potentials": {"cell_angstrom": [10.5, 10.5, 30.0], "elements": "O O O Si O Si O Si O O O Si Si O Si O Si O O Si O O O Si Si O O O Si Si O Si O Si O Si O Si O Si O O Si O Si O O O O Si O O O O O O O O O O Si O Si O Si O O O O O Si O O O O O Hf O Hf Hf Hf Hf O O O O Hf O O Hf O O Hf O O Hf O O Hf O O O Hf O O O O Hf O Hf Hf O O O Hf O Hf O Hf O Hf O O Hf O O O O O O O O O O Hf Hf O Hf O Hf O O Hf O Tb O Tb Tb Tb Tb O Tb O O Tb O O O O Tb O O Tb O Tb O O Tb O Tb O O O O", "tags": "000101100101110000010110110111000110101010011011010010101100001101010001111121112211212122222212221121112121221222111212111222212112112122122112111111111111111111111111111111", "positions_angstrom": [[5.747, 2.725, 7.485], [1.735, 3.892, 5.516], [0.318, 4.396, 7.663], [6.349, 2.975, 8.94], [6.294, 5.914, 7.345], [2.094, 2.518, 12.345], [2.713, 4.646, 9.106], [0.259, 4.372, 6.036], [9.318, 0.576, 5.255], [6.941, 4.415, 12.041], [5.131, 6.697, 5.249], [2.921, 8.764, 14.7], [1.117, 4.969, 8.946], [0.932, 3.696, 12.688], [8.843, 1.992, 5.915], [10.344, 5.91, 5.632], [7.461, 5.685, 8.447], [9.013, 8.357, 5.895], [1.593, 8.544, 7.619], [5.834, 9.612, 11.245], [6.5, 4.325, 5.294], [5.006, 0.342, 11.825], [4.432, 8.084, 14.925], [5.953, 2.95, 5.896], [1.424, 8.107, 9.178], [7.462, 10.092, 11.131], [3.918, 0.04, 8.482], [0.412, 4.26, 10.202], [0.375, 4.92, 11.688], [4.218, 8.949, 8.828], [9.634, 3.344, 5.425], [9.035, 6.769, 6.097], [1.346, 0.962, 8.287], [3.618, 3.953, 10.26], [2.721, 2.732, 10.864], [6.416, 5.857, 5.716], [0.609, 8.922, 10.265], [2.049, 9.017, 6.136], [7.015, 1.675, 9.6], [10.226, 0.905, 8.318], [7.567, 6.92, 12.626], [4.352, 7.884, 7.588], [3.193, 3.701, 6.244], [0.981, 6.569, 9.012], [7.808, 5.781, 11.55], [0.735, 9.336, 5.279], [3.026, 8.227, 9.764], [5.372, 8.307, 12.168], [9.304, 1.963, 7.484], [8.088, 1.011, 10.603], [8.743, 6.346, 7.669], [9.842, 10.011, 7.591], [9.304, 5.238, 11.839], [4.4, 3.028, 5.331], [9.793, 9.913, 17.508], [3.531, 5.275, 6.726], [5.062, 3.424, 9.788], [3.978, 5.033, 11.414], [7.236, 1.981, 5.58], [2.794, 10.474, 6.244], [9.833, 9.723, 5.991], [7.792, 6.409, 5.141], [7.592, 3.119, 12.88], [8.322, 2.013, 11.909], [3.943, 6.858, 6.352], [9.554, 0.885, 9.852], [7.516, 4.09, 8.764], [1.229, 6.252, 11.825], [2.828, 7.73, 5.538], [3.059, 2.506, 7.367], [2.815, 0.906, 7.596], [5.538, 9.045, 9.723], [9.364, 7.745, 21.198], [4.441, 10.157, 20.398], [2.266, 8.688, 13.214], [8.416, 2.39, 18.752], [0.535, 5.614, 24.428], [6.504, 9.859, 14.413], [9.012, 4.409, 18.415], [0.816, 6.664, 20.758], [2.286, 8.278, 23.324], [7.534, 5.615, 24.428], [0.124, 4.911, 20.157], [0.379, 3.233, 18.387], [7.536, 6.867, 22.845], [5.926, 8.317, 21.181], [9.284, 8.278, 23.326], [2.772, 5.967, 20.324], [7.533, 4.143, 23.041], [5.781, 3.027, 23.33], [0.534, 9.393, 23.041], [9.283, 4.467, 24.856], [7.536, 0.362, 24.434], [7.532, 1.616, 22.853], [8.697, 1.514, 16.14], [0.534, 0.362, 24.435], [5.789, 9.715, 24.856], [2.284, 4.465, 24.858], [10.183, 1.41, 17.592], [2.224, 8.241, 21.236], [7.537, 9.396, 23.037], [5.414, 6.041, 20.422], [7.479, 2.003, 20.614], [4.529, 8.376, 18.618], [5.779, 1.659, 24.807], [7.926, 5.218, 19.791], [2.282, 6.907, 24.796], [0.535, 2.808, 20.381], [5.784, 6.91, 24.798], [4.033, 5.614, 24.426], [4.046, 1.546, 20.129], [4.031, 4.141, 23.038], [9.282, 9.714, 24.859], [9.286, 1.657, 24.807], [4.043, 7.781, 20.454], [7.682, 8.211, 19.188], [6.36, 7.879, 13.982], [2.282, 1.655, 24.809], [7.434, 6.889, 20.665], [5.782, 4.469, 24.852], [3.86, 6.083, 15.675], [7.476, 4.195, 17.053], [4.086, 3.522, 18.999], [2.282, 3.024, 23.333], [0.534, 6.866, 22.843], [4.035, 6.867, 22.843], [2.287, 9.712, 24.854], [5.645, 2.98, 21.202], [9.287, 6.908, 24.8], [3.268, 5.92, 13.849], [3.079, 1.136, 18.436], [0.534, 1.614, 22.851], [2.484, 2.926, 21.088], [0.199, 0.95, 19.624], [9.282, 3.027, 23.332], [4.161, 4.56, 20.636], [4.031, 1.616, 22.851], [5.787, 8.278, 23.324], [5.929, 1.408, 19.238], [4.036, 0.362, 24.434], [4.039, 9.394, 23.04], [5.906, 5.951, 14.726], [6.27, 9.698, 19.395], [0.534, 4.142, 23.041], [8.302, 9.744, 15.776], [3.334, 2.567, 13.38], [8.028, 5.429, 15.381], [10.21, 1.89, 14.343], [2.995, 3.063, 17.033], [4.877, 0.86, 13.937], [6.47, 10.158, 17.41], [4.144, 10.206, 17.136], [7.437, 6.238, 10.008], [9.753, 10.287, 14.025], [0.928, 6.787, 17.215], [2.502, 5.386, 17.018], [2.145, 7.897, 15.825], [7.964, 7.65, 15.262], [4.294, 4.154, 15.62], [0.47, 9.674, 12.317], [8.648, 3.607, 14.009], [9.217, 2.863, 21.243], [9.672, 9.399, 19.642], [9.674, 5.615, 16.91], [3.192, 7.038, 11.942], [7.846, 0.084, 20.407], [1.204, 1.186, 12.58], [6.71, 2.104, 17.158], [0.974, 1.935, 16.133], [4.775, 4.283, 13.429], [3.173, 10.292, 15.11], [0.559, 7.7, 19.092], [4.778, 1.597, 16.26], [6.271, 2.573, 13.632]]}, "structure_after_r2SCAN": {"cell_angstrom": [10.5, 10.5, 30.0], "elements": "O O O Si O Si O Si O O O Si Si O Si O Si O O Si O O O Si Si O O O Si Si O Si O Si O Si O Si O Si O O Si O Si O O O O Si O O O O O O O O O O Si O Si O Si O O O O O Si O O O O O Hf O Hf Hf Hf Hf O O O O Hf O O Hf O O Hf O O Hf O O Hf O O O Hf O O O O Hf O Hf Hf O O O Hf O Hf O Hf O Hf O O Hf O O O O O O O O O O Hf Hf O Hf O Hf O O Hf O Tb O Tb Tb Tb Tb O Tb O O Tb O O O O Tb O O Tb O Tb O O Tb O Tb O O O O", "tags": "000101100101110000010110110111000110101010011011010010101100001101010001111121112211212122222212221121112121221222111212111222212112112122122112111111111111111111111111111111", "positions_angstrom": [[5.747, 2.725, 7.485], [1.735, 3.892, 5.516], [0.318, 4.396, 7.663], [6.354, 2.98, 8.934], [6.294, 5.914, 7.345], [2.16, 2.629, 12.375], [2.755, 4.655, 9.068], [0.259, 4.372, 6.036], [9.318, 0.576, 5.255], [6.971, 4.495, 11.921], [5.131, 6.697, 5.249], [2.923, 8.81, 14.709], [1.157, 4.97, 8.924], [0.93, 3.753, 12.67], [8.843, 1.992, 5.915], [10.344, 5.91, 5.632], [7.461, 5.685, 8.447], [9.013, 8.357, 5.895], [1.593, 8.544, 7.619], [5.852, 9.676, 11.118], [6.5, 4.325, 5.294], [4.949, 0.364, 11.668], [4.474, 8.226, 14.653], [5.953, 2.95, 5.896], [1.45, 8.103, 9.179], [7.474, 10.139, 11.096], [3.918, 0.04, 8.482], [0.48, 4.246, 10.183], [0.426, 4.971, 11.634], [4.23, 8.956, 8.809], [9.634, 3.344, 5.425], [9.035, 6.769, 6.097], [1.346, 0.962, 8.287], [3.677, 4.047, 10.254], [2.814, 2.839, 10.917], [6.416, 5.857, 5.716], [0.594, 8.926, 10.218], [2.049, 9.017, 6.136], [7.03, 1.669, 9.553], [10.226, 0.905, 8.318], [7.688, 6.981, 12.586], [4.352, 7.884, 7.588], [3.193, 3.701, 6.244], [1.015, 6.563, 8.996], [7.858, 5.86, 11.478], [0.735, 9.336, 5.279], [3.049, 8.252, 9.762], [5.454, 8.347, 12.011], [9.304, 1.963, 7.484], [8.11, 1.039, 10.564], [8.743, 6.346, 7.669], [9.842, 10.011, 7.591], [9.362, 5.334, 11.715], [4.4, 3.028, 5.331], [9.922, 10.373, 17.248], [3.531, 5.275, 6.726], [5.096, 3.456, 9.791], [4.054, 5.159, 11.358], [7.236, 1.981, 5.58], [2.794, 10.474, 6.244], [9.833, 9.723, 5.991], [7.792, 6.409, 5.141], [7.602, 3.19, 12.75], [8.376, 2.091, 11.814], [3.943, 6.858, 6.352], [9.583, 0.888, 9.848], [7.516, 4.09, 8.764], [1.31, 6.271, 11.803], [2.828, 7.73, 5.538], [3.059, 2.506, 7.367], [2.815, 0.906, 7.596], [5.608, 9.083, 9.603], [9.734, 8.193, 20.837], [4.688, 10.39, 19.552], [2.216, 8.749, 13.242], [8.546, 2.857, 18.363], [0.912, 6.115, 24.039], [6.519, 10.055, 14.25], [9.115, 4.83, 18.003], [1.18, 7.188, 20.419], [2.663, 8.78, 22.934], [7.911, 6.116, 24.039], [0.584, 5.506, 19.534], [0.483, 3.711, 17.93], [7.913, 7.368, 22.455], [6.247, 8.796, 20.75], [9.662, 8.779, 22.937], [3.11, 6.335, 20.039], [7.91, 4.644, 22.651], [6.159, 3.528, 22.941], [0.911, 9.894, 22.651], [9.66, 4.968, 24.466], [7.913, 0.863, 24.045], [7.91, 2.117, 22.463], [8.678, 1.851, 15.871], [0.912, 0.862, 24.045], [6.166, 10.216, 24.466], [2.662, 4.966, 24.468], [10.214, 1.85, 17.264], [2.601, 8.706, 20.849], [7.914, 9.897, 22.648], [5.785, 6.458, 20.047], [7.836, 2.533, 20.277], [4.38, 8.179, 18.015], [6.156, 2.16, 24.417], [8.271, 5.656, 19.519], [2.66, 7.408, 24.406], [0.878, 3.359, 19.908], [6.161, 7.411, 24.409], [4.41, 6.116, 24.037], [4.296, 1.94, 19.751], [4.408, 4.642, 22.649], [9.66, 10.214, 24.469], [9.663, 2.158, 24.417], [4.357, 8.109, 19.966], [8.08, 8.679, 18.85], [6.427, 8.093, 13.832], [2.659, 2.156, 24.42], [7.784, 7.356, 20.304], [6.159, 4.97, 24.463], [4.159, 6.254, 15.666], [7.594, 4.667, 16.71], [4.515, 3.752, 18.659], [2.659, 3.525, 22.944], [0.911, 7.367, 22.454], [4.412, 7.368, 22.453], [2.664, 10.214, 24.464], [6.061, 3.525, 20.858], [9.664, 7.409, 24.411], [3.402, 5.936, 13.902], [3.17, 1.538, 18.221], [0.911, 2.116, 22.462], [2.829, 3.384, 20.694], [0.46, 1.502, 19.248], [9.66, 3.528, 22.942], [4.551, 4.941, 20.225], [4.408, 2.117, 22.462], [6.164, 8.78, 22.934], [6.243, 1.806, 19.044], [4.414, 0.863, 24.044], [4.416, 9.896, 22.65], [6.049, 6.179, 14.558], [6.758, 10.212, 19.172], [0.912, 4.642, 22.652], [8.325, 10.021, 15.645], [3.336, 2.749, 13.481], [8.278, 5.79, 14.976], [10.173, 2.067, 14.066], [3.122, 3.122, 16.554], [4.818, 0.886, 13.838], [6.574, 10.442, 17.208], [4.253, 10.313, 17.159], [7.423, 6.305, 9.963], [9.695, 10.458, 13.824], [1.25, 6.605, 17.306], [2.859, 5.317, 16.865], [2.331, 7.787, 15.789], [8.037, 7.95, 15.065], [4.793, 4.285, 15.601], [0.51, 9.754, 12.259], [8.654, 3.764, 13.817], [9.604, 3.432, 20.822], [10.134, 9.877, 19.328], [9.869, 5.979, 16.529], [3.267, 7.124, 12.018], [8.293, 0.616, 20.095], [1.328, 1.253, 12.515], [6.67, 2.638, 16.791], [1.013, 2.214, 15.789], [4.926, 4.403, 13.381], [3.122, 10.33, 15.165], [0.994, 8.213, 18.746], [4.836, 1.672, 16.01], [6.307, 2.581, 13.48]]}, "notes_on_the_results": {"known_limit": "Where our DFT code holds a lanthanide's 4f shell in the core, it uses pslibrary's PAW files with an added f projector. That projector was set by agreement with VASP, so a repeat in VASP isn't wholly independent. "}, "run_times": ["melt and quench of 2 cells with the learned potential PET-MAD, 64 runs (174 atoms): 2,714 to 5,619 s each on 4 vCPUs (AMD EPYC, Intel Xeon).", "r²SCAN relaxation in our DFT code, 128 runs (174 atoms): 144 to 793 s each on 16 vCPUs (AMD EPYC, Intel Xeon).", "HSE06 single point in our DFT code, 4 runs (174 atoms): 538 to 1,112 s each on 16 vCPUs (AMD EPYC, Intel Xeon)."]}